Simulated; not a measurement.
{"property": "migration barrier, by several methods", "host": "HfO2", "host_structure": "monoclinic", "defect": "interstitial Cu", "charge": 2, "unpaired_electrons": 1, "definition": "The highest point of the lowest path that was found on which the guest can travel without end in at least one direction, counted from the defect's lowest form (a form is a relaxed local minimum), at a fixed charge and spin. As for diffusion in equilibrium, the path needn't pass through that form, though a guest that starts there has to get out of it first. The guest may take a host atom's site while that atom stays beside it (within 3.3 Å for the lowest form, unless the path has a lower one, and about 4.7 Å on the way, or 0.3 Å more in the larger cell). It leaves out the energy to form the defect, and any trapping at others. That path is r²SCAN's, for travel in all three dimensions, to within about 0.05 eV. A rough first look in r²SCAN tried the charges +2, +1 and 0. This one was taken as the lowest of those over part of the gap. It needn't be the stable one at a given Fermi level.", "in_every_method": "The structures are r²SCAN's, in fixed supercells on the host's r²SCAN lattice, and the other methods' values are at those. A method shares the doubts of those that it builds on. There is no zero-point, thermal or spin–orbit term, and the two functionals have no added dispersion term. The number of unpaired electrons is held. A charged cell has a uniform background, and no correction, which would nearly cancel in a barrier.", "check_against_measurements": "The only measured barriers of interstitials in oxides were of H, Li and He in TiO₂, SnO₂ and In₂O₃. The methods agreed far better with each other than with those. The search can miss a lower form or path, which no later method would mend, and a measured barrier can include trapping or be along a harder direction.", "methods": [{"method": "r²SCAN", "program": "dft", "how": "Plane-wave PAW DFT, on the host's r²SCAN lattice, with the supercell fixed and all atoms free. Forms were relaxed from many starts and joined by climbing-image elastic bands, in r²SCAN at 420 eV, in 96 sites with one mean-value k-point. The search then went on from its low forms and hops in 240 sites with the Γ point. In all it took 113 relaxations and 56 bands in r²SCAN. r²SCAN's barrier is from single points on the deciding structures, at 520 eV with one mean-value k-point. Those runs were made earlier, and aren't among the times below.", "known_error": "It missed 5 measured barriers in oxides by 0.42 eV on average (at worst 1.16 too low).", "barrier_eV": 3.16}, {"method": "HSE06", "program": "dft", "how": "r²SCAN's value, plus the change from r²SCAN to HSE06 in self-consistent single points, in 96 sites at 520 eV with one mean-value k-point.", "known_error": "It missed 5 measured barriers in oxides by 0.44 eV on average (at worst 1.17 too low).", "barrier_eV": 3.15}, {"method": "RPA+ on r²SCAN's orbitals", "program": "dft", "how": "r²SCAN's value, plus the change from r²SCAN to exact exchange with random-phase correlation and a local short-range correction, evaluated once on r²SCAN's orbitals. That is for the whole cell of 96 sites at 500 eV, without the cores' correlation, at the one k-point (½, ½, 0).", "known_error": "It missed 5 measured barriers in oxides by 0.47 eV on average (at worst 1.16 too low). Another k-point moved its change by up to 0.24 eV in a test with a small gap, and by 0.03 or less in four others.", "barrier_eV": 3.28, "each_run_with_its_scf": ["103.4 minutes on 60 vCPUs, with 57 GiB", "45.2 minutes on 60 vCPUs, with 57 GiB"]}, {"method": "RPA+ on HSE06's orbitals", "program": "dft", "how": "HSE06's value, plus the change from HSE06 to exact exchange with random-phase correlation and a local short-range correction, evaluated once on HSE06's orbitals. That is for the whole cell of 96 sites at 500 eV, without the cores' correlation, at the one k-point (½, ½, 0).", "known_error": "It missed 5 measured barriers in oxides by 0.47 eV on average (at worst 1.16 too low). Other k-points moved its change by up to 0.05 eV in five hops in Si and Ge.", "barrier_eV": 3.32, "each_run_with_its_scf": ["122.2 minutes on 60 vCPUs, with 77 GiB", "161.6 minutes on 60 vCPUs, with 77 GiB"]}, {"method": "CCSD(T) embedded in RPA+", "program": "dft", "how": "The value in RPA+ on HSE06's orbitals, plus the change when coupled cluster with singles, doubles and perturbative triples replaces it for a region around the defect, in the same cell and at the same k-point. It keeps about 8 to 11 virtual natural orbitals for each occupied one, with an MP2 correction for more. The rest of the crystal stays in RPA+.", "known_error": "It missed 5 measured barriers in oxides by 0.46 eV on average (at worst 1.13 too low). A larger region or more virtual orbitals moved it by up to 0.03 eV in five simple closed-shell hops.", "why_null": "It wasn't run, since a region of whole shells, with all the nearest neighbours of the atoms that change, would have over about 33 occupied orbitals, the limit that was set for these machines' memory.", "barrier_eV": null}], "structures": {"about": "r²SCAN's places in the smaller cell, in Å, of the atoms near the change, at the minimum and then at the saddle, where like atoms are paired by nearness. The saddle needn't lie beside the minimum, so the arrows needn't show a single hop, and an atom's periodic image may be nearer to the guest than the place that is shown.", "unit_cell_ang": [[5.114, 0.0, 0.0], [0.0, 5.182, 0.0], [-0.871, 0.0, 5.223]], "supercell_ang": [[-1.741, 0.0, 10.446], [9.357, 0.0, 5.223], [-0.871, 10.363, 5.223]], "atoms": ["Cu 0.00 0.00 0.00 → -1.14 0.26 -0.91", "Hf -3.46 0.21 -1.50 → -4.16 -0.06 -0.70", "O 0.00 -0.83 -1.72 → 0.00 -0.88 -1.79", "O -2.32 1.24 0.15 → -2.34 1.22 0.18", "O -0.50 -1.65 0.82 → -0.45 -1.68 0.79", "O 0.50 1.65 -0.82 → 0.39 1.61 -0.77", "O 0.01 0.83 1.73 → 0.05 0.90 1.87", "O -5.19 -0.85 -1.79 → -5.18 -1.06 -1.99", "O -4.61 1.74 -0.83 → -4.63 1.84 -0.80", "O -2.83 -1.27 -0.05 → -2.69 -1.28 -0.06", "O -1.87 1.33 -2.46 → -1.69 1.41 -2.53", "O -4.17 0.85 -3.43 → -4.23 0.91 -3.40", "O -5.62 -1.77 0.81 → -5.33 -1.39 0.51", "O -2.33 -1.34 -2.67 → -2.21 -1.43 -2.74", "Hf -1.91 -0.22 1.68 → -1.62 -0.25 1.71", "Hf 1.91 0.22 -1.68 → 1.78 0.23 -1.55", "O -5.00 0.81 1.78 → -4.94 0.80 1.64", "O 2.32 -1.24 -0.15 → 2.34 -1.24 -0.13", "Hf -1.26 2.83 -1.09 → -1.29 2.92 -1.13", "Hf -1.28 -2.44 -1.09 → -1.23 -2.49 -1.12", "Hf -0.79 -0.19 -3.68 → -0.81 -0.21 -3.75", "Hf 1.29 2.44 1.09 → 1.22 2.38 1.10", "O 2.84 1.27 0.05 → 2.77 1.30 0.07", "Hf -3.90 2.39 1.09 → -3.88 2.49 1.13", "Hf 1.26 -2.83 1.09 → 1.23 -2.79 1.08"]}, "run_times": ["r²SCAN single point, in the DFT code, 2 runs (97 atoms): 29 to 34 s each on 16 vCPUs (AMD EPYC).", "HSE06 single point, in the DFT code, 2 runs (97 atoms): 227 to 255 s each on 16 vCPUs (AMD EPYC).", "RPA+ single point on r²SCAN's orbitals, in the DFT code, 2 runs (97 atoms): 2,716 to 6,207 s each on 60 vCPUs (AMD EPYC, Intel Xeon).", "RPA+ single point on HSE06's orbitals, in the DFT code, 2 runs (97 atoms): 7,333 to 9,694 s each on 60 vCPUs (Intel Xeon)."]}